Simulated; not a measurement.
{"formula": "Na4Zn2SnGe", "space_group": "Amm2", "property": "plasma frequency and Fermi velocity", "method": {"name": "r²SCAN", "program": "The DFT code and BoltzTraP2 26.3.1", "known_error": "In our tests on 28 metals, its plasma frequencies missed the measured ones by 13% in the median and were mostly too high, most of all in the magnets Fe and FeSn, at 1.7 and 2.6 times the measured."}, "notes": ["BoltzTraP2 interpolated the bands from 468 irreducible k-points. The sums over the Fermi surface are at 300 K, without spin–orbit coupling. The plasma frequency is Drude's, unscreened. All electrons are taken to have one mean free path λ, which isn't calculated. Correlations that make electrons heavier are left out."], "caution": "Some of these results are doubtful; see the notes after them.", "structure": {"cell": {"a": 5.533, "b": 9.372, "c": 7.626}, "sites": [["Na", "4d", 0, 0.1715, 0], ["Na", "4e", 0.5, 0.1792, 0.2872], ["Zn", "4c", 0.2555, 0, 0.6606], ["Sn", "2a", 0, 0, 0.3765], ["Ge", "2b", 0.5, 0, 0.9217]], "relaxed_in": "r²SCAN", "starting_structure": "a calculated one from the Open Quantum Materials Database"}, "values": {"plasma_frequency_eV": 0.82, "rms_fermi_velocity_1e5_m_per_s": 2.93, "resistivity_times_mean_free_path_1e-16_ohm_m2": 227, "lowest_plasma_frequency_eV": 0.48, "highest_plasma_frequency_eV": 1.07, "resistivity_times_mean_free_path_along_best_axis_1e-16_ohm_m2": 139, "resistivity_times_mean_free_path_along_worst_axis_1e-16_ohm_m2": 494}, "ground_state": {"method": "r²SCAN", "program": "dft", "energy_above_hull_meV_per_atom": 16, "magnetic_order": "none"}, "notes_on_the_results": {"notes": ["The plasma frequency is 1.07 eV along a, 0.81 along b and 0.48 along c, with a root mean square of 0.82. On their own k-mesh, these sums have 0.075 states per eV and atom at the Fermi level.", "The resistivity times λ is 139 × 10⁻¹⁶ Ω m² along a, 247 along b and 494 along c, with a harmonic mean of 227.", "In this method it has few carriers, whose number rests on a slight overlap of the bands, so these figures are only rough."]}, "run_times": {"this_property": ["r²SCAN single point with band energies (8 atoms, 240 k-points, bands at 75 k-points): 24 s on 4 vCPUs (Intel Xeon).", "r²SCAN single point with band energies, 4 runs (8 atoms, 240 k-points): from 24 s (bands at 200 k-points) to 26 s (bands at 320 k-points) on 16 vCPUs (Intel Xeon), summing to 1.7 min.", "BoltzTraP2, band interpolation and Boltzmann transport, 3 runs (8 atoms, 3 bands): from 2 s (75 irreducible k-points) to 3 s (468 irreducible k-points) on 4 vCPUs (AMD EPYC), summing to 7 s.", "Together these used 29 vCPU-minutes."]}}